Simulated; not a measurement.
{"formula": "Bi4Si3O12", "space_group": "I-43d", "property": "the electronic and static permittivities, Born charges and optical vibrations at Γ", "method": {"name": "the dielectric response, starting from the crystal as relaxed in PBEsol", "program": "our DFT code", "run_in": "PBEsol", "as_run": ["Our DFT code calculated the response to a field and the vibrations at Γ by perturbation theory in PBEsol, for the relaxed crystal."], "by_quantity": ["birefringence: PBEsol, of the electrons alone, at long wavelengths; in size", "refractive index: PBEsol, of the electrons alone, at long wavelengths"], "in_general": "Perturbation theory gives the electronic permittivity and, except in most magnets, the Born charges. Where it can't take the ground state's functional, another stands in. Harmonic vibrations give the ions' part. Against measurements, r²SCAN's electronic permittivity was typically 5% off (HSE06's 2%), at worst 31% high or 66% low, and the top frequency 3%. Across 120 crystals, r²SCAN's static permittivity was typically 4% off below 20, and 21% above. Our DFT code gives the electrons' response and force constants. A repeat uses VASP. Our own scripts take slopes where runs give only forces or Berry phases, impose symmetry and sum rules, find the modes, and apply Gonze and Lee's formulas."}, "notes": ["Our DFT code calculated the response to a field and the vibrations at Γ by perturbation theory in PBEsol, for the relaxed crystal."], "structure": {"cell": {"a": 10.281}, "sites": [["Bi", "16c", 0.0823, 0.0823, 0.0823], ["Si", "12a", 0.375, 0, 0.25], ["O", "48e", 0.0386, 0.1194, 0.6893]], "relaxed_in": "PBEsol", "starting_structure": "a measured one from the Crystallography Open Database"}, "values": {"electronic_permittivity": 4.32, "static_permittivity": 16.5, "refractive_index": 2.079, "birefringence": 0, "lowest_optical_vibration_at_Γ_in_cm⁻¹": 50, "highest_vibration_at_Γ_without_the_longitudinal_shift_in_cm⁻¹": 954, "highest_vibration_at_Γ_with_the_longitudinal_shift_in_cm⁻¹": 964}, "notes_on_the_results": {"notes": ["Electronic permittivity ε∞, with the ions held: 4.32. Well below the gap and above the vibrations, the mean gives a refractive index of 2.079.", "Born charges in e, as means over directions: Bi +4.30 (principal values +3.59, +4.65 and +4.65), Si +3.63 (principal values +3.14, +3.88 and +3.88), O −2.34 (principal values −3.47, −2.41 and −1.15).", "Static permittivity, with the ions free and the cell held: 16.5. Of the 12.2 that the ions add to the mean, 7.44 comes from the vibration at 167 cm⁻¹ (kinetic energy 65% O, 20% Bi and 15% Si) and 1.25 from that at 201 cm⁻¹ (88% O). The lowest vibration that adds 0.1 or more is at 65 cm⁻¹ (90% Bi), and adds 0.92. The polar vibrations' mean frequency, weighted by what each adds and taken over inverse squares, is 150 cm⁻¹.", "Optical vibrations at Γ, without the longitudinal shift, run from 50 to 954 cm⁻¹, and number 111. The lowest one's kinetic energy is 83% Bi and 15% O, and the highest one's 62% O and 38% Si. With the field that a long polar wave brings, the highest frequency in any direction is 964 cm⁻¹."]}, "run_times": {"this_calculation": ["Our DFT code, PBEsol DFPT Γ-point phonons, permittivity and Born charges with their ground state (38 atoms, 3×3×3 k-mesh): 4.5 min on 16 vCPUs (AMD EPYC)."]}}